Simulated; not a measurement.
{"formula": "Na2BaV2O7", "space_group": "R32", "property": "orbital make-up of the electronic states", "method": {"name": "r²SCAN, with Löwdin's projections of the states", "program": "our DFT code", "known_error": "In our tests on 61 crystals, our DFT code and VASP agreed within 0.05 eV on a centre and 1 point on a share nine times in ten, but another choice of orbitals often changes a share by 10 to 60% of itself, and typically moves a centre by 0.1 eV, or by 0.3 for an early metal's d and 0.7 for a metal's p."}, "notes": ["Our DFT code projects the states on free atoms' orbitals, made orthogonal by Löwdin's method, and our own script averages over energy, so counts and shares are approximate.", "A shell's centre is the mean energy of the middle 80% of its filled states, over all its element's atoms, and its marks are the means around their 10% and 90% points. Its count includes its share of the bonds, so a formally empty shell has one too.", "What a shell has below the lowest energy that is counted, as in the 2s bands of N, O and F, is left out, so its count can be short.", "Energies are from the valence-band top, and states are counted down to −12 eV, or −17 for Ba 5p. A shell may have gaps between its marks, so its centre is a mean and needn't be a level. Weight in a distant band can pull a mark far out, and the centre too.", "The shares of the highest filled and the lowest empty state are means over any states that are degenerate with them. Those within 0.3 eV can differ, since a flatter band nearby can outweigh that state.", "The rest of the states lies in shells that aren't named, such as most elements' outer s, or in no orbital, as between the atoms. Most metals' empty p shells aren't projected on, so their neighbours' counts and shares take in part of that weight.", "The empty d shell of Ba is projected on for the shares, and not for the counts.", "The d shell of Ba is wide enough to take in part of the neighbours' states, so its weight in the filled states can be too high.", "These states are calculated without spin–orbit coupling, which would split Ba 5p.", "The remaining notes are on the crystal's structure and ground state.", "In a chromate or an alkali metal's vanadate, the gap in r²SCAN can be too wide, as four were by 15 to 23% in our tests."], "structure": {"cell": {"a": 5.831, "c": 23.851}, "sites": [["Na", "6c", 0, 0, 0.2392], ["Ba", "3a", 0, 0, 0], ["V", "6c", 0, 0, 0.425], ["O", "3b", 0, 0, 0.5], ["O", "18f", 0.0013, 0.2748, 0.5976]], "relaxed_in": "r²SCAN", "starting_structure": "a calculated one from the Alexandria database"}, "values": {"filled_shells": {"Ba 5p": {"electrons_per_atom": 6.0, "centre_eV": -9.77, "lower_mark_eV": -9.8, "upper_mark_eV": -9.1}, "V 3d": {"electrons_per_atom": 3.0, "centre_eV": -2.58, "lower_mark_eV": -3.4, "upper_mark_eV": -1.9}, "O 2p": {"electrons_per_atom": 4.9, "centre_eV": -1.52, "lower_mark_eV": -3.0, "upper_mark_eV": -0.2}}, "shares_within_0.3_eV_of_the_valence_band_top_percent": {"O 2p": 97, "Ba 5d": 1, "the rest": 2}, "shares_within_0.3_eV_of_the_conduction_band_bottom_percent": {"V 3d": 70, "O 2p": 25, "Ba 5d": 2, "the rest": 3}, "shares_of_the_highest_filled_state_percent": {"O 2p": 98, "the rest": 2}, "shares_of_the_lowest_empty_state_percent": {"V 3d": 71, "O 2p": 22, "Ba 5d": 5, "the rest": 2}}, "ground_state": {"method": "r²SCAN", "program": "our DFT code", "energy_above_hull_meV_per_atom": 80, "magnetic_order": "none"}, "notes_on_the_results": {"notes": ["The highest energy at which Ba 5p holds most of the states is −9.68 eV, and the next band begins 5.75 eV above that."]}, "run_times": {"this_property": ["Our DFT code, r²SCAN single point with density of states, 2 runs (12 atoms, 5×5×5 k-mesh, 11×11×11 k-mesh for the density of states): 14 to 29 s each on 16 vCPUs.", "Of these, the runs added for the analysis of the shells (methods run: r²SCAN) used 3.7 vCPU-minutes.", "Of these, the runs added for the analysis of the band edges (methods run: r²SCAN) used 7.7 vCPU-minutes.", "A calculation may also rest on runs that weren't added for it."]}}